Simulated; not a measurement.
{"material": "amorphous SiO₂/largely crystalline HfO₂ with an oxide layer of Li", "family": "dipole layers between amorphous silica and largely crystalline hafnia", "design": {"dopant": "Li", "codopant": null, "share": 50}, "added_cations_1e14_per_cm2": {"Li": 7.26}, "method": "Learned potentials made this structure. NEP89 quenched the two films, and PET-MAD relaxed them, and then, with every mass set to 25 u, melted the middle of the stack at 5000 K, held it at 3200 K for 4.5 ps, cooled it to 1400 K in 9 ps and then to 100 K, and relaxed it. r²SCAN at 500 eV (PAW, Γ point, dipole correction) then relaxed it for up to 12 steps, towards 0.12 eV/Å. Atoms tagged 0 stayed where the potentials put them, and those tagged 2 moved as one body. The undoped stacks' and crystalline oxides' values were calculated beforehand in the DFT code, with the same PAW files. A threshold shift is the vacuum step of a blank, which is the same stack with a layer of HfO₂, less this stack's.", "check_against_measurements": "This method missed its check: for six elements, differences between mean shifts were 0.32 V off, where 0.25 was allowed and predicting no change gives 0.44. That supports a large change's direction, and not its size. The other quantities are unchecked. No measured shift was compared for Li.", "limits": "There is no silicon channel, gate metal or fixed charge, and the layer was put at the interface by hand. The potentials have no explicit long-range electrostatics. PET-MAD's energies favour large dipoles more than r²SCAN's do, so it probably exaggerates differences between layers. The slab's free faces can set its gap. The melt's height is fixed by an assumed volume for each oxide, which the added thickness mostly repeats.", "note": "This is one small glass. Its step scatters from glass to glass by 0.6 to 1.2 V, depending on the layer, so only the mean of many is a prediction. A state's shares are as the DFT code divides it among the atoms, and another division would give other shares.", "zero_of_the_shifts": "The blank only adds HfO₂ to HfO₂, which should shift nothing, yet its vacuum step lies 0.26 ± 0.05 V from that of the stack with no layer, for an unknown cause. So the zero of these shifts is unsure by about that much, and those from the blank were mostly more negative than the measured ones.", "threshold_shift_of_all_cells_V": {"mean": -0.852, "standard_error": 0.079, "cells": 126, "mean_from_the_stack_with_no_layer": -0.586}, "r2SCAN": {"vacuum_step_hafnia_less_silica_eV": -1.315, "slab_gap_eV": 2.645, "highest_filled_state_shares": {"O": 0.93, "Si": 0.04, "Hf": 0.01, "Li": 0.01}, "lowest_empty_state_shares": {"O": 0.44, "Si": 0.0, "Hf": 0.56, "Li": 0.0}, "threshold_shift_V": 0.261, "largest_force_left_eV_per_angstrom": 0.096, "dopants": {"Li": {"effective_coordination_number": 2.96, "oxygen_bond_angstrom": 1.985, "share_of_its_oxygens_on_Si": 0.42, "share_of_its_oxygens_on_Hf": 0.75}}, "Si_O_Si_bridges": 43, "oxygens_on_one_Si": 10, "O_O_bonds": 0}, "structure_from_the_learned_potentials": {"cell_angstrom": [10.5, 10.5, 28.0], "elements": "O Si O O O Si Si Si Si O O Si O O Si O O Si O O O Si O O O O O Si Si Si O O O O O Si O Si O Si O O O Si Si O O O Si Si O O Si O Si O O O O O O Si O O Si O O O O O O Si Hf O O Hf O Hf O Hf O O Hf O Hf O O O O O Hf Hf Hf O O Hf O O O Hf O Hf O Hf O O O O Hf Hf Hf Hf O Hf O O O Hf O O O O O Hf O Hf O O O O Hf O O O O Hf O O O O O Hf O O Li Li Li O Li Li Li O Li O Li O", "tags": "000101101000011110101101111000110100010111000001100111101000011001010111222211211122221111112221221122221111221112222112212122111112211121222211111111111111", "positions_angstrom": [[9.705, 2.914, 5.516], [5.353, 4.503, 6.927], [2.316, 9.972, 6.041], [6.676, 3.274, 10.462], [0.91, 6.389, 7.856], [2.176, 5.648, 16.563], [5.724, 10.439, 11.749], [0.956, 6.766, 6.257], [1.941, 7.528, 11.779], [6.154, 0.969, 8.122], [7.594, 1.298, 5.954], [10.492, 2.656, 8.666], [0.578, 3.699, 7.571], [8.996, 5.803, 10.38], [5.17, 3.558, 9.878], [1.826, 7.459, 10.169], [2.514, 10.337, 10.363], [9.18, 1.547, 6.292], [5.496, 10.055, 10.187], [6.654, 5.392, 6.547], [2.302, 3.373, 12.243], [2.794, 10.35, 11.976], [1.204, 1.643, 9.044], [1.783, 0.793, 12.775], [7.449, 6.946, 13.164], [6.885, 1.029, 11.814], [2.269, 6.466, 18.016], [7.882, 5.614, 7.553], [3.874, 9.891, 6.577], [2.011, 6.292, 9.042], [0.461, 8.084, 12.192], [9.544, 8.232, 9.885], [5.508, 2.968, 6.41], [2.531, 6.056, 12.226], [10.183, 0.298, 5.943], [0.75, 9.684, 6.506], [4.953, 0.424, 5.874], [8.377, 7.146, 9.75], [9.308, 1.839, 7.891], [2.758, 4.626, 11.369], [0.016, 10.362, 10.652], [4.329, 4.405, 10.989], [0.666, 5.363, 5.434], [6.073, 1.426, 6.556], [3.725, 6.947, 6.739], [9.153, 5.271, 6.708], [5.13, 4.514, 8.548], [2.038, 4.898, 9.894], [1.939, 2.31, 13.522], [10.303, 4.247, 6.249], [4.221, 5.457, 6.282], [9.626, 3.213, 9.916], [1.148, 0.08, 9.487], [8.606, 9.18, 12.137], [8.369, 4.26, 10.346], [3.804, 10.355, 8.141], [0.654, 2.829, 14.229], [2.442, 7.147, 5.803], [4.506, 8.368, 6.502], [0.769, 9.697, 8.139], [0.193, 8.203, 6.04], [7.341, 8.136, 12.153], [6.042, 9.055, 12.542], [7.91, 7.113, 8.203], [4.909, 0.551, 9.091], [2.898, 8.734, 12.382], [7.689, 4.542, 8.774], [4.503, 2.045, 9.67], [3.37, 6.848, 8.336], [4.291, 0.402, 12.34], [7.104, 7.623, 10.636], [9.946, 8.966, 11.263], [0.886, 6.558, 22.127], [0.877, 2.556, 20.559], [0.885, 5.082, 20.744], [4.384, 1.304, 22.14], [10.061, 1.515, 18.126], [7.775, 6.772, 15.104], [2.635, 5.408, 22.56], [0.931, 3.096, 18.333], [5.17, 3.063, 16.908], [9.413, 5.826, 15.519], [6.133, 3.968, 21.033], [6.136, 0.156, 22.566], [0.882, 1.301, 22.139], [7.882, 10.335, 20.745], [5.375, 6.298, 18.428], [2.827, 3.659, 18.935], [0.972, 9.387, 16.705], [3.228, 2.037, 14.508], [10.404, 7.704, 16.182], [4.191, 1.995, 18.397], [7.884, 6.557, 22.13], [4.38, 7.805, 20.552], [0.884, 10.336, 20.738], [7.06, 2.788, 12.844], [2.632, 2.598, 22.514], [7.879, 2.558, 20.554], [4.269, 0.702, 16.861], [0.87, 10.316, 18.397], [6.136, 7.848, 22.507], [7.883, 1.306, 22.138], [4.385, 10.333, 20.751], [2.634, 3.966, 21.038], [9.859, 4.118, 18.97], [2.582, 9.207, 18.98], [6.943, 7.959, 16.622], [1.155, 4.376, 16.783], [6.133, 9.219, 21.035], [9.633, 9.222, 21.024], [5.854, 9.861, 17.058], [5.123, 1.839, 15.102], [7.219, 1.962, 14.605], [4.384, 6.552, 22.135], [2.627, 7.85, 22.505], [9.626, 2.602, 22.516], [7.879, 7.807, 20.545], [3.856, 7.638, 18.436], [9.025, 8.434, 15.062], [9.635, 5.413, 22.558], [4.383, 5.081, 20.744], [8.374, 3.993, 11.989], [9.634, 7.853, 22.495], [5.56, 5.036, 16.834], [4.38, 2.554, 20.555], [2.632, 9.219, 21.03], [1.493, 6.666, 15.512], [9.482, 9.695, 19.003], [3.662, 5.272, 16.091], [6.136, 8.854, 18.916], [8.2, 0.814, 18.684], [9.635, 0.158, 22.555], [6.134, 5.406, 22.558], [4.243, 8.535, 16.769], [5.727, 10.363, 15.034], [7.459, 7.188, 18.379], [2.629, 0.156, 22.559], [9.513, 7.128, 17.938], [7.883, 5.085, 20.742], [0.886, 7.807, 20.541], [6.131, 2.599, 22.509], [9.632, 3.97, 21.039], [7.467, 5.39, 17.471], [6.114, 5.567, 15.061], [0.111, 4.389, 14.937], [2.904, 9.883, 16.418], [9.303, 5.124, 17.377], [5.314, 3.274, 13.535], [7.864, 0.162, 15.042], [4.886, 9.014, 14.092], [7.616, 1.585, 9.839], [6.081, 1.099, 18.708], [0.583, 6.513, 19.098], [2.184, 1.338, 18.238], [4.608, 4.931, 14.088], [7.769, 0.112, 16.969]]}, "structure_after_r2SCAN": {"cell_angstrom": [10.5, 10.5, 28.0], "elements": "O Si O O O Si Si Si Si O O Si O O Si O O Si O O O Si O O O O O Si Si Si O O O O O Si O Si O Si O O O Si Si O O O Si Si O O Si O Si O O O O O O Si O O Si O O O O O O Si Hf O O Hf O Hf O Hf O O Hf O Hf O O O O O Hf Hf Hf O O Hf O O O Hf O Hf O Hf O O O O Hf Hf Hf Hf O Hf O O O Hf O O O O O Hf O Hf O O O O Hf O O O O Hf O O O O O Hf O O Li Li Li O Li Li Li O Li O Li O", "tags": "000101101000011110101101111000110100010111000001100111101000011001010111222211211122221111112221221122221111221112222112212122111112211121222211111111111111", "positions_angstrom": [[9.705, 2.914, 5.516], [5.353, 4.503, 6.927], [2.316, 9.972, 6.041], [6.628, 3.255, 10.45], [0.91, 6.389, 7.856], [2.079, 5.742, 16.492], [5.696, 10.455, 11.779], [0.956, 6.766, 6.257], [1.899, 7.515, 11.777], [6.154, 0.969, 8.122], [7.594, 1.298, 5.954], [10.492, 2.656, 8.666], [0.578, 3.699, 7.571], [9.055, 5.828, 10.326], [5.133, 3.548, 9.869], [1.816, 7.457, 10.165], [2.505, 10.323, 10.358], [9.18, 1.547, 6.292], [5.508, 10.085, 10.207], [6.654, 5.392, 6.547], [2.237, 3.354, 12.205], [2.751, 10.337, 11.975], [1.204, 1.643, 9.044], [1.731, 0.781, 12.759], [7.475, 6.948, 13.114], [6.815, 1.078, 11.898], [2.144, 6.602, 17.926], [7.882, 5.614, 7.553], [3.874, 9.891, 6.577], [2.011, 6.292, 9.042], [0.411, 8.071, 12.169], [9.531, 8.275, 9.861], [5.508, 2.968, 6.41], [2.48, 6.037, 12.218], [10.183, 0.298, 5.943], [0.75, 9.684, 6.506], [4.953, 0.424, 5.874], [8.39, 7.166, 9.737], [9.308, 1.839, 7.891], [2.711, 4.612, 11.355], [0.008, 10.383, 10.649], [4.28, 4.394, 10.968], [0.666, 5.363, 5.434], [6.073, 1.426, 6.556], [3.725, 6.947, 6.739], [9.153, 5.271, 6.708], [5.13, 4.514, 8.548], [2.007, 4.893, 9.878], [1.866, 2.305, 13.49], [10.303, 4.247, 6.249], [4.221, 5.457, 6.282], [9.634, 3.225, 9.918], [1.143, 0.081, 9.485], [8.571, 9.217, 12.1], [8.401, 4.301, 10.324], [3.804, 10.355, 8.141], [0.577, 2.818, 14.198], [2.442, 7.147, 5.803], [4.506, 8.368, 6.502], [0.769, 9.697, 8.139], [0.193, 8.203, 6.04], [7.328, 8.151, 12.122], [6.024, 9.052, 12.542], [7.91, 7.113, 8.203], [4.909, 0.551, 9.091], [2.843, 8.726, 12.386], [7.689, 4.542, 8.774], [4.46, 2.04, 9.646], [3.37, 6.848, 8.336], [4.246, 0.378, 12.354], [7.1, 7.613, 10.615], [9.923, 8.993, 11.248], [0.778, 6.674, 22.087], [0.77, 2.672, 20.519], [0.778, 5.197, 20.704], [4.276, 1.42, 22.1], [9.954, 1.628, 18.095], [7.722, 6.875, 15.065], [2.528, 5.524, 22.52], [0.83, 3.199, 18.284], [5.071, 3.187, 16.88], [9.312, 5.89, 15.521], [6.026, 4.083, 20.993], [6.028, 0.272, 22.526], [0.774, 1.417, 22.099], [7.774, 10.451, 20.705], [5.243, 6.44, 18.374], [2.721, 3.778, 18.896], [0.882, 9.487, 16.669], [3.157, 2.058, 14.474], [10.342, 7.784, 16.16], [4.088, 2.111, 18.352], [7.776, 6.673, 22.09], [4.273, 7.921, 20.512], [0.776, 10.452, 20.698], [6.955, 2.906, 12.806], [2.525, 2.714, 22.474], [7.771, 2.674, 20.514], [4.183, 0.817, 16.821], [0.766, 10.425, 18.348], [6.029, 7.963, 22.467], [7.775, 1.422, 22.098], [4.277, 10.448, 20.711], [2.526, 4.082, 20.998], [9.778, 4.237, 18.932], [2.468, 9.319, 18.943], [6.852, 8.06, 16.593], [1.077, 4.461, 16.723], [6.026, 9.335, 20.995], [9.525, 9.338, 20.984], [5.768, 9.984, 17.021], [5.049, 1.967, 15.081], [7.146, 2.147, 14.588], [4.277, 6.668, 22.095], [2.52, 7.966, 22.465], [9.518, 2.718, 22.476], [7.772, 7.923, 20.505], [3.729, 7.77, 18.372], [8.969, 8.509, 15.039], [9.527, 5.528, 22.518], [4.275, 5.197, 20.704], [8.318, 4.081, 11.959], [9.526, 7.969, 22.455], [5.476, 5.158, 16.815], [4.273, 2.67, 20.514], [2.525, 9.334, 20.99], [1.398, 6.738, 15.418], [9.378, 9.81, 18.962], [3.575, 5.376, 16.047], [6.04, 8.984, 18.875], [8.099, 0.931, 18.654], [9.527, 0.274, 22.515], [6.026, 5.522, 22.518], [4.146, 8.662, 16.715], [5.686, 10.499, 14.998], [7.355, 7.301, 18.35], [2.522, 0.272, 22.518], [9.411, 7.244, 17.906], [7.776, 5.201, 20.702], [0.778, 7.923, 20.501], [6.023, 2.714, 22.469], [9.524, 4.085, 20.999], [7.355, 5.46, 17.537], [6.029, 5.707, 15.055], [-0.012, 4.391, 14.898], [2.805, 10.02, 16.322], [9.176, 5.205, 17.368], [5.207, 3.396, 13.512], [7.825, 0.38, 15.028], [4.866, 9.105, 14.114], [7.577, 1.625, 9.821], [5.968, 1.213, 18.683], [0.473, 6.6, 19.056], [2.083, 1.442, 18.198], [4.495, 5.063, 14.103], [7.677, 0.253, 16.932]]}, "run_times": ["melt and quench of 2 cells with the learned potential PET-MAD, 64 runs (156 atoms): 1,979 to 5,468 s each on 4 vCPUs (AMD EPYC, Intel Xeon).", "r²SCAN relaxation, 126 runs (156 atoms): 79 to 797 s each on 16 vCPUs (AMD EPYC, Intel Xeon).", "HSE06 single point, 4 runs (156 atoms): 360 to 636 s each on 16 vCPUs (AMD EPYC, Intel Xeon)."]}